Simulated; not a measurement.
{"formula": "Y5BiP4", "space_group": "R-3m", "property": "electric field gradients and quadrupole couplings", "method": {"name": "r²SCAN", "program": "dft", "known_error": "In our tests on 74 crystals, 83 quadrupole couplings of various elements lay typically 10% from the measured ones, and within 25% four times in five, though small ones can be far off."}, "notes": ["The gradients are for atoms at rest. Vzz is the tensor's principal value of largest size. A coupling is the size of eQVzz/h, for the isotope's tabulated quadrupole moment Q (Stone, IAEA, INDC(NDS)-0833, 2021, and for Bi arXiv:2503.19488). A site's number counts its element's sites in the structure's order. The gradients are calculated with harder PAW data than usual, which can change the gradients at elements other than Bi by about a tenth.", "Spin–orbit coupling is left out, which can move the gradients at and beside Bi. In our tests it moved some heavy elements' by next to nothing, and Bi's in Bi₂Se₃ by over half."], "caution": "Some of these results are doubtful; see the notes after them.", "structure": {"cell": {"a": 4.063, "c": 51.217}, "sites": [["Y", "3a", 0, 0, 0], ["Y", "6c", 0, 0, 0.2078], ["Y", "6c", 0, 0, 0.3962], ["Bi", "3b", 0, 0, 0.5], ["P", "6c", 0, 0, 0.0957], ["P", "6c", 0, 0, 0.3015]], "relaxed_in": "r²SCAN", "starting_structure": "a calculated one, made by putting other elements into a structure from the Materials Project or the Crystallography Open Database and relaxing it with the learned potential PET-OMat"}, "values": {"sites": {"Y1": {"Vzz_1e21_V_per_m2": 0.13, "asymmetry": 0.0}, "Y2": {"Vzz_1e21_V_per_m2": -0.02}, "Y3": {"Vzz_1e21_V_per_m2": 0.06, "asymmetry": 0.0}, "Bi": {"Vzz_1e21_V_per_m2": -23.3, "asymmetry": 0.0, "Vzz_axis": "along c", "isotope": "209Bi", "quadrupole_coupling_size_MHz": 238, "highest_NQR_line_MHz": 39.7}, "P1": {"Vzz_1e21_V_per_m2": -0.26, "asymmetry": 0.0}, "P2": {"Vzz_1e21_V_per_m2": 0.01}}}, "ground_state": {"method": "r²SCAN", "program": "dft", "energy_above_hull_meV_per_atom": 20, "magnetic_order": "none"}, "notes_on_the_results": {"notes": ["By Löwdin's projections, Bi's p orbital along the axis of Vzz holds 1.35 electrons, and the two across it 1.24 each on average. These counts move charge from anions to cations, so they compare only between sites with like neighbours, and to about 0.03 electron. In our tests an imbalance of under 0.2 electron followed the gradient poorly.", "At Y1, Y2, Y3, P1 and P2, a coarser mesh of k-points may change the gradient by up to a quarter, or by 0.04 × 10²¹ V/m² where it is small.", "At Y2 the asymmetry comes out as 0.00. Only Vzz is given as a value, and it shows only that the gradient is near zero, since in a metal so small a one may be mostly the k-mesh's noise.", "At P2 the asymmetry comes out as 0.00. Only Vzz is given as a value, and it shows only that the gradient is near zero, since in a metal so small a one may be mostly the k-mesh's noise."]}, "run_times": {"this_property": ["r²SCAN single point with electric field gradients, 2 runs (10 atoms, 800 eV cutoff): 19 s (1,024 k-points) and 28 s (1,600 k-points) on 16 vCPUs (AMD EPYC).", "r²SCAN single point (10 atoms, 400 k-points): 21 s on 4 vCPUs (AMD EPYC).", "Together these used 14 vCPU-minutes."]}}